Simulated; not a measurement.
{"fragment": "Al(N(CH3)2)Cl2", "formula": "AlC2H6NCl2", "face": "Al₃Ta(110)", "about": "Part of a network of reactions for the thermal atomic layer deposition of Al3Ta on itself. The slab was cut from the crystal at rev-vdW-DF2's lattice (a = 3.846, c = 8.550 Å), and is 8.1 Å thick, with its lowest 57% of atoms held and Al outermost. In rev-vdW-DF2 it had the lowest surface energy of 23 endings of 9 low-index faces that aren't polar, each in its smallest cell, at chemical potentials midway between those of the film's equilibria with its two neighbouring solids. In rev-vdW-DF2's tests of this slab with Cl, CO and an adatom, a finer k-mesh than the energies' moved an energy of adsorption by up to 0.01 eV (0.7%), a wider cell (where the site was the same) by 0.01 eV (0.6%), and more held layers by 0.04 eV (2.3%), where the percentages are of those energies' mean size.", "method": "Plane-wave PAW DFT. rev-vdW-DF2 made the structures and vibrations, from starts that learned potentials proposed, and r²SCAN+rVV10, optB88-vdW and RPBE are single points on those structures. optB88-vdW is close kin to rev-vdW-DF2, so their agreement shows little, and RPBE has no dispersion, so it binds large fragments too weakly. A star marks what is adsorbed. Each fragment is alone in its cell on a clean face, where a film that grows is crowded and rough. Energies are electronic, with no zero-point energy unless they say so. The slab is Al66Ta18, with its lowest 48 atoms held, in a cell of 1.40 nm² by 25 Å, with a dipole correction. Its k-mesh is 2×2 shifted for structures and 3×3 for energies, which are extrapolated from a Gaussian smearing of 0.2 eV. Each energy had a search for lower electronic states. rev-vdW-DF2's also tested for a magnet, and the other methods have spin only where it found one. Free molecules and solids were relaxed in rev-vdW-DF2 too, in cells and meshes of their own, and each method has one cutoff for them and the slab. Atoms count as bonded within 1.22 times the sum of their covalent radii plus 0.1 Å, and hollows of different stacking aren't told apart. Wavenumbers are with the slab held still, so by the reduced mass the stretch of a bond to one of its atoms is too low, by up to about half where that atom is much the lighter.", "search": "The learned potential PET-MAD relaxed 112 starts, which were made by docking it at random sites. It then tried 96 changes to the lowest. Another learned potential relaxed 144 more starts. DFT relaxed 4 of the proposed structures.", "known_errors": ["Against 9 binding energies of H, O and small molecules on Ru, Rh and Ir, derived from measurements, the mean absolute error was 0.33 eV (29% of the mean size) in rev-vdW-DF2, 0.49 (43%) in r²SCAN+rVV10, 0.33 (29%) in optB88-vdW and 0.29 (25%) in RPBE. In rev-vdW-DF2, all of them were too strong. RPBE's error is mostly that of NH₃ and two alkanes, which it binds too weakly or not at all. In rev-vdW-DF2, 7 differences between them of over 0.2 eV (0.61 on average) were 25% off, and 100% had the right sign. So rev-vdW-DF2 missed our pass mark (0.2 eV and 25%, with differences under 50% off and 85% right in sign). Trends between faces are barely tested. No measured case had a halogen, a precursor or a large ligand, or was on Mo or a compound.", "In all 26 whole reactions that were checked against tabulated enthalpies (of metal halides, carbonyls and RuO₄), all four methods put the way from the gaseous precursor to the film too far uphill, by a mean 1.6 to 1.9 eV a molecule (47% to 57% of the mean size). Their spread doesn't show this error, and how it's shared among the steps is unknown.", "A random 75 early fragments were searched again, about three times as hard and from another seed. In rev-vdW-DF2 that found a state over 0.1 eV lower (3% of a mean formation energy) in 6 of them, by at most 0.8 eV. The larger ones among them had had about 50 to 65 starts on PET-MAD, where later ones have 112."], "first_starts_that_became_something_else_on_PET-MAD": {"Al(N(CH3)2)Cl* + Cl*": 1}, "adsorption_energy_eV": {"reaction": "Al(N(CH3)2)Cl2(g) → Al(N(CH3)2)Cl2*", "rev-vdW-DF2": -2.74, "r²SCAN+rVV10": -2.91, "optB88-vdW": -2.74, "RPBE": -1.52, "range": "1.39 eV, 56% of their mean size (0.17 eV without RPBE)", "signs": "agree"}, "formation_energy_eV": {"reaction": "Al(solid) + 2 CH4(g) + NH3(g) + 2 HCl(g) → Al(N(CH3)2)Cl2* + 3.5 H2(g)", "rev-vdW-DF2": -3.28, "r²SCAN+rVV10": -3.28, "optB88-vdW": -3.58, "RPBE": -1.5, "range": "2.08 eV, 71% of their mean size (0.30 eV without RPBE)", "signs": "agree"}, "desorption": {"about": "Whole, by detailed balance with an ideal gas, assuming that every collision sticks with no barrier, on 15 sites a nm². It may react sooner. The adsorbate's atoms vibrate harmonically on a rigid slab, with imaginary modes and those under 50 cm⁻¹ raised to that, which understates the entropy of what is loosely bound.", "°C": [200, 300, 400], "rev-vdW-DF2_zero_point_change_on_adsorbing_eV": 0.02, "free_energy_of_adsorption_at_10_Pa_eV": {"rev-vdW-DF2": [-1.3, -1.01, -0.73], "r²SCAN+rVV10": [-1.47, -1.18, -0.9], "optB88-vdW": [-1.31, -1.02, -0.73], "RPBE": [-0.09, 0.2, 0.49]}, "log10_rate_constant_per_s": {"rev-vdW-DF2": [-10.0, -5.1, -1.7], "r²SCAN+rVV10": [-11.8, -6.6, -3.0], "optB88-vdW": [-10.1, -5.2, -1.7], "RPBE": [2.9, 5.6, 7.4], "range": [14.7, 12.2, 10.4], "range_without_RPBE": [1.8, 1.5, 1.3]}}, "in_rev-vdW-DF2": {"bonded": "Al to 4 Al and 1 Ta; N to 1 Al; Cl to 1 Al", "bonds_to_the_slab_Å": {"Al1–Ta(s)": [2.76], "Al1–Al(s)": [2.82, 2.99, 2.99, 3.12], "N6–Al(s)": [2.02], "Cl11–Al(s)": [2.4]}, "own_bonds_Å": {"Al1–N6": 1.98, "C2–N6": 1.48, "N6–C7": 1.48, "Al1–Cl11": 2.36, "Al1–Cl12": 2.18}, "bader_charge_e": -0.92, "bader_charges_e": {"Al1": 1.66, "C2": 0.29, "N6": -1.5, "C7": 0.29, "Cl11": -0.87, "Cl12": -0.83}, "work_function_eV": {"clean": 4.01, "with_it": 4.11}, "d_band_centre_of_the_bonded_atoms_when_clean_eV": 0.47, "largest_move_of_a_slab_atom_Å": 0.17, "wavenumbers_cm-1": "42 66 68 93 137 153 168 184 196 200 245 257 295 323 344 432 465 498 884 1018 1073 1089 1138 1205 1386 1414 1416 1435 1436 1452 2890 2901 2954 2966 2984 3002", "structure_Å": "Al1 0.00 0.00 1.54; C2 2.41 1.18 2.78; H3 2.21 0.81 3.79; H4 2.96 0.41 2.22; H5 3.05 2.08 2.86; N6 1.14 1.52 2.09; C7 0.46 2.57 2.88; H8 -0.50 2.86 2.41; H9 1.09 3.48 2.94; H10 0.24 2.22 3.90; Cl11 1.13 -1.86 2.46; Cl12 -1.74 0.05 2.85; Ta(s) -0.09 -0.11 -1.22; Al(s) 1.32 -2.27 0.10; Al(s) -1.48 2.03 -0.09; Al(s) -1.48 -2.24 -0.06; Al(s) 1.34 2.06 0.16"}, "run_times": ["a search for a fragment's poses with the learned potential PET-MAD (96 atoms): 848 s on 16 vCPUs (AMD EPYC).", "relaxations with a learned potential, and not DFT (96 atoms): 36 s on one shared H100.", "rev-vdW-DF2 relaxation of a slab, 5 runs (84 to 96 atoms): 35 to 307 s each on 16 vCPUs (AMD EPYC, Intel Xeon).", "rev-vdW-DF2 single point on a slab, with a search for lower electronic states, 3 runs (84 to 96 atoms): 18 to 240 s each on 16 vCPUs (AMD EPYC).", "r²SCAN+rVV10 single point on a slab, with a search for lower electronic states, 2 runs (84 to 96 atoms): 126 to 127 s each on 16 vCPUs (AMD EPYC).", "optB88-vdW single point on a slab, with a search for lower electronic states, 2 runs (84 to 96 atoms): 29 to 225 s each on 16 vCPUs (AMD EPYC, Intel Xeon).", "RPBE single point on a slab, with a search for lower electronic states, 2 runs (84 to 96 atoms): 28 to 166 s each on 16 vCPUs (AMD EPYC, Intel Xeon).", "rev-vdW-DF2 force constants of an adsorbate by finite differences in the DFT code, 2 runs (96 atoms): 458 to 1,403 s each on 16 vCPUs (AMD EPYC, Intel Xeon)."]}